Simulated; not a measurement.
{"formula": "PuTi2O6", "space_group": "C2/m", "property": "electric field gradients and quadrupole couplings", "method": {"name": "r²SCAN+U (U = 1 eV on Pu and 1.4 eV on Ti)", "program": "dft", "known_error": "In our tests on 74 crystals, none a known magnet or with a U, 83 quadrupole couplings lay typically 10% from the measured ones, but small ones can be far off, and in four salts with nearly degenerate d orbitals Fe's Mössbauer splittings were mostly 1.6 to 3 times too large."}, "notes": ["The gradients are for atoms at rest. Vzz is the tensor's principal value of largest size. A coupling is the size of eQVzz/h, for the isotope's tabulated quadrupole moment Q (Stone, IAEA, INDC(NDS)-0833, 2021). A site's number counts its element's sites in the structure's order.", "Spin–orbit coupling is left out, which can move the gradients at and beside Pu. In our tests it moved some heavy elements' by next to nothing, and Bi's in Bi₂Se₃ by over half.", "The gradients are those of the magnetic state, whose order, uneven filling of the orbitals or slight distortion can give a site a gradient or an asymmetry that the structure's symmetry forbids. Where it makes a site's atoms differ, the largest is given. An NQR line leaves out the hyperfine field of that order, which would split it.", "The remaining notes are on the crystal's structure and ground state.", "r²SCAN+U can choose the wrong magnetic order, or give one to a crystal that really has none."], "caution": "Some of these results are doubtful; see the notes after them.", "structure": {"cell": {"a": 9.864, "b": 3.757, "c": 6.926, "beta": 119.6}, "sites": [["Pu", "2a", 0, 0, 0], ["Ti", "4i", 0.1771, 0, 0.6111], ["O", "4i", 0.0235, 0, 0.6921], ["O", "4i", 0.2758, 0, 0.4], ["O", "4i", 0.3509, 0, 0.8986]], "relaxed_in": "r²SCAN+U (U = 1 eV on Pu and 1.4 eV on Ti)", "starting_structure": "a calculated one from the Open Quantum Materials Database"}, "values": {"sites": {"Pu": {"Vzz_1e21_V_per_m2": null}, "Ti": {"Vzz_1e21_V_per_m2": -1.42, "asymmetry": 0.11, "Vzz_axis": "at 65° to its shortest bond (to O)", "isotope": "49Ti", "quadrupole_coupling_size_MHz": 8.48, "highest_NQR_line_MHz": 1.82}, "O1": {"Vzz_1e21_V_per_m2": 1.08, "asymmetry": 0.66, "isotope": "17O", "quadrupole_coupling_size_MHz": 0.666, "highest_NQR_line_MHz": 0.186}, "O2": {"Vzz_1e21_V_per_m2": 1.93, "asymmetry": 0.46, "isotope": "17O", "quadrupole_coupling_size_MHz": 1.19, "highest_NQR_line_MHz": 0.345}, "O3": {"Vzz_1e21_V_per_m2": -0.96, "asymmetry": 0.24, "isotope": "17O", "quadrupole_coupling_size_MHz": 0.595, "highest_NQR_line_MHz": 0.177}}}, "ground_state": {"method": "r²SCAN+U", "program": "dft", "energy_above_hull_meV_per_atom": 2, "magnetic_order": "ferromagnetic", "kind_of_order_is_decided_in_this_method": false}, "notes_on_the_results": {"notes": ["In 10²¹ V/m², Vzz comes out as +56.9 (asymmetry 0.97) at Pu. That isn't given as a value, since the f shell may be partly filled, and this calculation can't be relied on for which of its orbitals are filled.", "Where the asymmetry is near 1, Vzz's sign and axis say little.", "The remaining notes are on the crystal's structure and ground state.", "Learned potentials relaxed some other structures of this formula and put them higher, and DFT didn't calculate them, so one may still be lower.", "The ground state's moments on plutonium are the spins alone, without the orbital moments that spin–orbit coupling brings. The real moments on plutonium, and their order, may be quite different, or they may vanish.", "The magnetic order is undecided, since the lowest states are too close to rank with confidence.", "The gap depends on the order: in r²SCAN+U and on the same k-points, another state, with opposed spins and no net moment, has a gap that is 0.30 eV wider.", "The electrons with a U may settle in several states, and this is the lowest that a search found in this cell."]}, "run_times": {"this_property": ["r²SCAN+U single point with electric field gradients (9 atoms, 576 k-points, spin-polarised): 30 s on 16 vCPUs (Intel Xeon)."]}}